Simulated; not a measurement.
{"formula": "CsLiCdP2O7", "space_group": "Pmc2_1", "property": "surface energy and band edges", "of": {"face": "(1 1 0)", "termination": "2 Cs, with O at 0.43 Å beneath it as cut"}, "method": {"name": "r²SCAN on a slab, with HSE06 for the band edges that are marked so", "program": "dft", "known_error": "In our tests on ten faces, ionisation energies were on average 0.4 eV off in HSE06 and 0.8 in r²SCAN, and up to 1.1 and 1.7 too low (MgO), and seven faces' affinities 0.3 and 0.4 eV off on average, and up to 0.9 and 1.2; the surface energy is untested."}, "notes": ["The band edges are the crystal's own, and leave out the face's states in the gap.", "The cut isn't flat, but goes round some atoms.", "The slab is bare and stoichiometric. A learned potential (PET-OMat) chose its cut and starting positions, from which r²SCAN relaxed it, with its middle held. A reconstruction may have been missed.", "The remaining notes are on the crystal's structure and ground state.", "The gap in r²SCAN is typically 20 to 30% too narrow, by our tests."], "structure": {"cell": {"a": 12.69, "b": 5.341, "c": 10.612}, "sites": [["Cs", "2a", 0, 0.0204, 0], ["Cs", "2b", 0.5, 0.4758, 0.2561], ["Li", "4c", 0.25, 0.479, 0.0134], ["Cd", "4c", 0.249, 0.0845, 0.7238], ["P", "4c", 0.1178, 0.4683, 0.2558], ["P", "4c", 0.3817, 0.0122, 0.498], ["O", "2a", 0, 0.4534, 0.8007], ["O", "2b", 0.5, 0.0637, 0.0414], ["O", "4c", 0.1202, 0.1848, 0.2571], ["O", "4c", 0.1379, 0.4106, 0.6278], ["O", "4c", 0.1894, 0.4064, 0.8527], ["O", "4c", 0.3123, 0.1735, 0.0694], ["O", "4c", 0.3594, 0.2746, 0.5469], ["O", "4c", 0.379, 0.0144, 0.8558]], "relaxed_in": "r²SCAN", "starting_structure": "a calculated one from the Materials Cloud three-dimensional crystals database, as copied in the data set Massive Atomic Diversity", "slab": {"atoms": 240, "thickness_A": 24.6, "surface_cell": {"a": 10.61, "b": 13.77, "gamma": 90.0}}}, "values": {"surface_energy_J_per_m2": 0.48, "ionisation_energy_eV": 6.09, "electron_affinity_eV": 1.61, "ionisation_energy_hse06_eV": 6.9, "electron_affinity_hse06_eV": 1.27, "gap_at_face_eV": 3.74, "filled_surface_states_above_valence_top_eV": 0.43, "empty_surface_states_below_conduction_bottom_eV": 0.31, "tensile_surface_stress_averaged_over_directions_N_per_m": -0.1, "outer_atoms_move_out_from_slab_middle_A": {"Cs": -0.23}}, "ground_state": {"method": "r²SCAN", "program": "dft", "energy_above_hull_meV_per_atom": 0, "magnetic_order": "none"}, "notes_on_the_results": {"notes": ["The cut breaks 19.2 Cs–O (3.13 to 3.76 Å), 4.1 Cd–O (2.21 to 2.46 Å) and 2.7 Li–O (1.91 to 1.95 Å) bonds per nm², for the two new faces together.", "Another cut of this face gives 0.47 J/m²."]}, "run_times": {"this_property": ["The learned potential PET-OMat, first guess at the structure, which DFT may not use (48 atoms): 17 s on 4 vCPUs (AMD EPYC).", "The learned potential PET-OMat, screening and relaxations of candidate slabs, 8 runs: from 11 s (at most 128 atoms) to 24 min (at most 200 atoms, 9 faces) on 16 vCPUs, summing to 63 min.", "r²SCAN relaxation in a fixed cell, 8 runs (cell with vacuum): from 95 s (144 atoms, 2 k-points, 10 steps) to 7.9 min (240 atoms, 4 k-points, 10 steps) on 16 vCPUs, summing to 27 min.", "r²SCAN single point, 26 runs: from 20 s (48 atoms, 24 k-points) to 16 min (240 atoms, 22 k-points, cell with vacuum) on 16 vCPUs, summing to 75 min.", "r²SCAN single point, 3 runs (48 atoms, 20 k-points): 37 to 67 s each on 4 vCPUs, summing to 2.4 min.", "r²SCAN single point with band energies, 4 runs (240 atoms, 4 k-points, bands at 12 k-points, cell with vacuum): 5.7 to 8.1 min each on 16 vCPUs (AMD EPYC), summing to 28 min.", "r²SCAN single point with band energies, 2 runs (48 atoms, bands at 1 k-point): 23 s (8 k-points) and 31 s (12 k-points) on 4 vCPUs (AMD EPYC).", "HSE06 single point with band energies (48 atoms, 8 k-points, bands at 1 k-point): 31 s on 32 vCPUs (AMD EPYC).", "HSE06 single point, 4 runs (144 atoms, 2 k-points, cell with vacuum): 2.9 to 5.2 min each on 16 vCPUs, summing to 17 min.", "Together these used 57 vCPU-hours.", "These runs were for 9 cuts of its faces together."]}}